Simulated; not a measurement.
{"film": "amorphous In–Ga oxide (In:Ga = 3:1)", "defect": "an oxygen vacancy", "method": "Plane-wave PAW DFT in VASP 6.6.1, with the potentials In_d, Ga_d_GW, Zn, O and H, at 450 eV, in a periodic amorphous cell of about 72 metal atoms, made self-consistent at the one k-point (¼, ¼, ¼). Each run begins with a rough one in PBEsol, which in a charged cell gives a BRMIX warning, as it starts from neutral atoms. Every run is a single point at a structure that r²SCAN relaxed in our DFT code, in a cell that a learned potential had quenched. A defect's structure is a minimum from a search about one site. It needn't be the lowest there, nor its charge the stable one. The cell has one defect for about 100 O, and a uniform background cancels any charge. Its O are matched to the perfect film's by the least movement, which also names any vacant site, and a distance from the defect is from the nearest of that site and its H. r²SCAN and LAK are meta-GGAs, and HSE06 is a screened hybrid. A quadrupole coupling, as NMR sees it, is C_Q = eQV_zz/h, where V_zz is the largest principal value in size of the electric field gradient at the nucleus, with the atoms at rest and no spin. η is that tensor's asymmetry, from 0 to 1, and near 1 the sign of C_Q means little. Q is 2.85783 for ²H, −25.58 for ¹⁷O, 772 for ¹¹⁵In, 107 for ⁷¹Ga and 122 for ⁶⁷Zn, in mb (Pyykkö, Mol. Phys. 116, 1328, 2018), the last good to 8%. The cores are frozen, so their polarisation is left out. The atoms described are any H, any hydroxyl's O, the nearest metal to any H on metal and, where electrons are trapped, the nearby metal or pair of metals whose spheres gain most s electrons in r²SCAN. Beside an H, those must also match the metals that hold the electrons in our DFT code. If that leaves no O or no metal, the most changed one is added, which is that within 4 Å whose 1s level the defect moves most, up or down. In, Ga and Zn count as bonded to O within 2.65, 2.35 and 2.5 Å, and to H within 2.45, 2.2 and 2.25, and H to O within 1.3.", "film's_making": "The film is modelled by 8 cubic, periodic and stoichiometric cells of 180 atoms, with no surface and no hydrogen of their own. A learned potential cooled each from a melt, at 10 K/ps from 1,900 to 700 K, at no pressure. r²SCAN relaxed the cells to zero pressure, though a cube keeps a shear stress of about 1 GPa, and aged them: it put a vacancy (neutral, and +2) or a proton at each O, or a hydride beside each metal atom, relaxed, undid that and relaxed again, and kept any form that was over 0.04 eV lower with no O–O or metal–metal bond. A wider search can still find lower ones. A sputtered or ALD film isn't made so, and its structure may differ.", "known_errors": "Against PySCF's r²SCAN with all electrons in 11 small molecules, the gradients at In, Ga and Zn were on average 10 to 12% too small with the usual potentials, and 2 to 4% with semicore ones, which free the next s and p shells. With either they were about 4% too small at O, and 3% too large at H. In four cells of amorphous InGaZnO₄, semicore potentials raised In's by 10%, Ga's by 9% and Zn's by 4%. No value here is corrected for that. In five defects' cells with the usual potentials, a cutoff of 600 eV or four k-points moved an element's in r²SCAN by under 1% on average. No larger cell was tried, and no second code has repeated a film.", "lab_check": "Against seven measured couplings of Zn, Ga and O in crystalline oxides and hydroxides, r²SCAN's median miss was 20%, which misses our bar of 15%, LAK's 20% and HSE06's 18%. r²SCAN's were 20 to 26% too small at three Ga, 43% at the one Zn, and up to 17% too large at three O. With semicore potentials, which we tried afterwards, its median miss was 18%. We found none at In or H, or in a film.", "series": "Quadrupole couplings: oxygen vacancies in amorphous In–Ga oxide (In:Ga = 3:1)", "cell": {"name": "cell 3, site 130", "atoms_with_no_defect": "In54 Ga18 O108", "side_Å": 13.35, "film's_density_g/cm³": 6.51}, "charge": "0", "metals_about_the_vacant_site_in_the_perfect_film": "In3", "atoms_within_4_Å_of_the_defect_or_described_below,_by_their_numbers_in_this_cell,_xyz_in_Å": "the vacant site: 0.00 0.00 0.00; In 6: -0.23 1.56 -0.85; In 9: 2.04 0.47 0.78; In 33: -0.86 -1.82 -1.01; O 89: -1.96 -1.55 0.83; In 28: -2.57 0.57 1.04; O 129: -2.35 1.37 -0.94; O 123: 1.60 2.50 -0.25; O 158: 1.04 1.23 2.60; O 149: 3.04 0.32 -1.06; O 115: 0.85 -2.20 -2.23; O 82: -1.77 -0.88 -2.77; O 164: 0.34 1.88 -2.87; O 111: -1.91 0.02 3.00; O 140: 1.06 -3.49 0.36; O 159: 2.72 -0.97 2.27; Ga 67: -0.51 1.04 3.58; O 132: -0.70 3.75 -0.15; O 175: -2.37 2.46 1.96", "about_this_form": ["In r²SCAN this form's highest filled level lies 0.3 to 0.7 eV under the conduction edge. "], "nuclei": [{"nucleus": "¹⁷O of atom 89", "is": "the most changed O within 4 Å", "neighbours_(and_how_many_O_each_metal_has)": "In at 2.17 Å (4 O), In at 2.20 Å (6 O), In at 2.21 Å (5 O), In at 2.42 Å (5 O)", "from_the_defect_Å": 2.63, "in_the_perfect_film": "In at 2.14 Å (6 O), In at 2.20 Å (5 O), In at 2.23 Å (5 O), In at 2.31 Å (5 O)", "moved_from_there_Å": 0.16, "in_the_perfect_film_in_r²SCAN": {"C_Q_MHz": 2.28, "η": 0.59}, "C_Q_MHz": {"r²SCAN": -3.21, "LAK": -2.92, "HSE06": -3.33}, "η": {"r²SCAN": 0.7, "LAK": 0.78, "HSE06": 0.69}}, {"nucleus": "¹¹⁵In of atom 6", "is": "a metal with a share of the trapped electrons", "neighbours": "O at 2.12, 2.13, 2.14 and 2.34 Å; nearest metal In at 3.00 Å", "from_the_defect_Å": 1.79, "in_the_perfect_film": "O at 2.08, 2.08, 2.10, 2.12 and 2.20 Å; nearest metal Ga at 3.18 Å", "moved_from_there_Å": 0.33, "s_electrons_gained_in_r²SCAN": 0.1, "in_the_perfect_film_in_r²SCAN": {"C_Q_MHz": -182, "η": 0.49}, "C_Q_MHz": {"r²SCAN": 232, "LAK": 235, "HSE06": 243}, "η": {"r²SCAN": 0.66, "LAK": 0.55, "HSE06": 0.62}}, {"nucleus": "¹¹⁵In of atom 9", "is": "a metal with a share of the trapped electrons", "neighbours": "O at 2.10, 2.14, 2.19, 2.21 and 2.32 Å; nearest metal In at 3.00 Å", "from_the_defect_Å": 2.23, "in_the_perfect_film": "O at 2.11, 2.17, 2.18, 2.19, 2.21 and 2.32 Å; nearest metal In at 3.21 Å", "moved_from_there_Å": 0.06, "s_electrons_gained_in_r²SCAN": 0.05, "in_the_perfect_film_in_r²SCAN": {"C_Q_MHz": 182, "η": 0.34}, "C_Q_MHz": {"r²SCAN": -164, "LAK": -159, "HSE06": -177}, "η": {"r²SCAN": 0.42, "LAK": 0.51, "HSE06": 0.42}}], "other_atoms_within_4_Å": {"columns": "the atom (and its neighbours), its distance from the defect in Å, C_Q in MHz in the perfect film in r²SCAN, the same here in r²SCAN, LAK and HSE06, and η here in r²SCAN", "rows": ["In 33 (4 O, was 5 O) 2.26 310 238 238 252 0.30", "In 28 (5 O) 2.83 101 68 69 -72 0.99", "O 129 (In4) 2.88 4.12 3.66 3.42 3.80 0.59", "O 123 (In3Ga) 2.98 -2.16 2.53 2.42 2.54 0.63", "O 158 (In3Ga) 3.06 -2.99 -2.94 -2.81 -3.06 0.61", "O 149 (In2Ga) 3.23 4.83 4.87 4.52 5.03 0.67", "O 115 (In2Ga) 3.25 5.53 5.67 5.30 5.86 0.23", "O 82 (In4) 3.40 -1.97 2.09 1.97 2.15 0.66", "O 164 (In4) 3.44 2.83 3.46 3.17 3.67 0.35", "O 111 (In2Ga) 3.55 -3.21 3.43 3.10 3.68 0.92", "O 140 (In2Ga) 3.66 2.78 2.87 2.71 3.00 0.77", "O 159 (In4) 3.68 3.02 3.08 2.86 3.25 0.62", "Ga 67 (4 O) 3.76 20.0 20.0 20.2 20.8 0.20", "O 132 (In2Ga2) 3.82 1.92 1.94 1.88 2.03 0.74", "O 175 (In2Ga) 3.94 5.02 4.85 4.48 5.08 0.25"]}, "run_times": ["r²SCAN ground state, with core levels and field gradients, in VASP, 2 runs (179 to 180 atoms): 660 to 922 s each on 16 vCPUs (AMD EPYC, Intel Xeon).", "LAK ground state, with core levels and field gradients, in VASP (179 atoms): 1,191 s on 16 vCPUs (AMD EPYC).", "HSE06 ground state, with core levels and field gradients, in VASP (179 atoms): 3,335 s on 16 vCPUs (AMD EPYC)."]}